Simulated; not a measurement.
{"formula": "LaRh6Ge4", "space_group": "P-6m2", "property": "surface energy and work function", "of": {"face": "(2 0 -2 1)", "terminations": ["RhGe, with Rh at 0.45 Å beneath it as cut", "Ge, with 2 Ge at 0.49 Å beneath it as cut"]}, "method": {"name": "r²SCAN on a slab", "program": "dft", "known_error": "In our r²SCAN tests, work functions were 0.2 eV too low on average and up to 0.7 (37 faces of 16 crystals), and five elements' mean surface energies within 21% of measurement; compounds' are untested."}, "notes": ["The surface stress is rough: in our test on one face of a metal, it went from 0.8 to 1.9 N/m with the mesh and the thickness.", "The cut breaks 16.8 Rh–Ge (2.48 to 2.55 Å), 14.0 Rh–Rh (2.84 to 2.92 Å), 9.8 La–Rh (3.17 to 3.61 Å), 4.2 La–Ge (3.15 Å) and 1.4 La–La (3.88 Å) bonds per nm², for the two new faces together.", "The slab's two sides differ, so its energy and stress are their means, and any pair of numbers is in the order of the terminations.", "The slab is bare and stoichiometric. A learned potential (PET-OMat) chose its cut and starting positions, from which r²SCAN relaxed it, with its middle held. A reconstruction may have been missed, and no other thickness was tried."], "values": {"mean_surface_energy_J_per_m2": 1.61, "work_function_eV": [4.4, 4.44], "mean_tensile_surface_stress_averaged_over_directions_N_per_m": 2.0, "outer_atoms_move_out_from_slab_middle_A": [{"Ge": -0.12, "Rh": -0.23}, {"Ge": -0.05}]}, "structure": {"cell": {"a": 7.175, "c": 3.883}, "sites": [["La", "1a", 0, 0, 0], ["Rh", "3j", 0.5329, 0.4671, 0], ["Rh", "3k", 0.2013, 0.7987, 0.5], ["Ge", "1c", "1/3", "2/3", 0], ["Ge", "3k", 0.7999, 0.2001, 0.5]], "relaxed_in": "r²SCAN", "starting_structure": "a calculated one from the Materials Project", "slab": {"atoms": 55, "thickness_A": 12.1, "surface_cell": {"a": 7.17, "b": 10.57, "gamma": 70.2}}}, "ground_state": {"method": "r²SCAN", "program": "dft", "energy_above_hull_meV_per_atom": 0, "magnetic_order": "none"}, "run_times": {"this_property": ["The learned potential PET-OMat, first guess at the structure, which DFT may not use (11 atoms): 10 s on 4 vCPUs (AMD EPYC).", "The learned potential PET-OMat, screening and relaxations of candidate slabs, 3 runs (at most 112 atoms): from 26 s (1 face) to 3.0 min (11 faces) on 16 vCPUs, summing to 5.2 min.", "r²SCAN relaxation in a fixed cell, 2 runs (cell with vacuum, 5 steps): 51 s (44 atoms, 30 k-points) and 3.1 min (55 atoms, 36 k-points) on 16 vCPUs (AMD EPYC).", "r²SCAN single point (55 atoms, 64 k-points, cell with vacuum): 2.4 min on 16 vCPUs (AMD EPYC).", "r²SCAN single point, 3 runs: from 2.6 min (44 atoms, 56 k-points, cell with vacuum) to 4.4 min (22 atoms, 616 k-points) on 4 vCPUs, summing to 11 min.", "r²SCAN relaxation in a fixed cell, 2 runs (cell with vacuum): 36 s (33 atoms, 36 k-points, 6 steps) and 45 s (22 atoms, 60 k-points, 5 steps) on 16 vCPUs (AMD EPYC).", "r²SCAN single point, 2 runs (cell with vacuum): 28 s (33 atoms, 64 k-points) and 33 s (22 atoms, 112 k-points) on 16 vCPUs (AMD EPYC).", "r²SCAN single point, 2 runs (11 atoms): 41 s (1,088 k-points) and 2.3 min (1,232 k-points) on 4 vCPUs (AMD EPYC).", "Together these used 4.6 vCPU-hours.", "These runs were for 4 cuts of its faces together."]}}